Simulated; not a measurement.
{"formula": "NaCaYCdF8", "space_group": "I-4m2", "property": "band gap", "method": {"name": "HSE06, without phonons or spin–orbit coupling, but for the values that name the coupling", "program": "dft"}, "notes": ["HSE06's band edges were sought on its k-mesh, at points where the ground state's bands lie at or near their edges, and where its own levels pointed to a narrower gap. So a place that symmetry doesn't fix is usually taken from those bands, and is only rough.", "Coordinates of k are in the reciprocal axes of the conventional cell."], "structure": {"cell": {"a": 5.413, "c": 10.769}, "sites": [["Na", "2a", 0, 0, 0], ["Ca", "2c", 0, 0.5, 0.25], ["Y", "2b", 0, 0, 0.5], ["Cd", "2d", 0, 0.5, 0.75], ["F", "16j", 0.2416, 0.2403, 0.3755]], "relaxed_in": "r²SCAN", "starting_structure": "a calculated one from the Materials Project"}, "values": {"band_gap_eV": 7.49, "gap_type": "indirect", "valence_top_at": "near k = (0, 0, 0.55)", "conduction_bottom_at": "Γ", "least_direct_gap_eV": 7.55, "least_direct_gap_at": "Γ", "band_gap_with_spin_orbit_eV": 7.48}, "ground_state": {"method": "r²SCAN", "program": "dft", "energy_above_hull_meV_per_atom": 16, "band_gap_eV": 6.05, "magnetic_order": "none"}, "notes_on_the_results": {"notes": ["The gap with spin–orbit coupling is HSE06's, less the 0.01 eV that the coupling takes from the gap in r²SCAN on this structure."], "on_the_method": {"known_error": "In our tests on 19 halides to which it gave over 6 eV, HSE06 was 2 eV narrower than the measured gap on average."}}, "run_times": {"this_property": ["HSE06 single point with band energies (12 atoms, 32 k-points, bands at 4 k-points): 25 s on 16 vCPUs (Intel Xeon).", "r²SCAN+SOC single point with band energies (12 atoms, 75 k-points, with a search for the band edges over many further k-points): 26 s on 16 vCPUs (Intel Xeon).", "Together these used 14 vCPU-minutes.", "Of these, the runs added for a study of the band edges with spin–orbit coupling (methods run: r²SCAN+SOC) used 6.9 vCPU-minutes.", "A calculation may also rest on runs that weren't added for it."]}}